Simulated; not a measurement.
{"material": "amorphous Ge₃₀Te₄₃Se₂₇", "family": "infrared chalcogenide glasses", "design": {"base": "Te", "second": "Ge", "second_percent": 30, "third": "Se", "third_percent": 27, "fourth": null, "fourth_percent": 0}, "nominal_atomic_percent": {"Ge": 30.0, "Se": 27.0, "Te": 43.0}, "method": "One cell of this glass, which learned potentials quenched from the melt and DFT then relaxed. One cell's values scatter about the glass's. The melts were cooled under a load, which was chosen to bring six trial glasses near their measured densities. So fast a quench leaves more disorder than a real glass has, and the composition may really crystallise or unmix. VASP then calculated the cells in r²SCAN+rVV10 at one k-point, without spin. A cell counts as relaxed if no force is over 0.15 eV/Å. A learned potential proposes how the ions follow a strain or a field, and directions in which it slides are pinned. That can leave one cell's modulus a fifth too high. The moduli are Voigt's averages, an upper bound. Neighbours are counted within 0.4 Å of the sum of their covalent radii but not across four-membered rings, and their means are over the atoms. The mean bond length averages each kind of bond's median. The formation energy is from the elements' crystals and molecules, whose runs had their own cutoff and k-meshes, with no correction. The electrons' responses are plain r²SCAN's. The spectrum is of independent electrons on a finer mesh, with the empty bands raised by HSE06's shift. Tauc's line is fitted where α is 100,000 to 400,000 per cm. The index is at 1550 nm, from that spectrum alone. The index leaves out the defects' absorption, below the Tauc gap or under 0.25 eV in r²SCAN. A nearly gapless cell's index can be a fifth from the others'.", "check_against_measurements": {"summary": "Against measurements on chalcogenide films and glasses, this method's mean error, and its root-mean-square error in a change, were: density 3% low and 4% (32 cases, and 1 with no value); Young's modulus 14% low and 20% (32 cases); index 7% high and 11% (18 cases); dielectric constant κ 4% high and 24% (8 cases, and 2 with no value); Tauc gap 22% low and 29% (27 cases). Over amorphous materials of all sorts, they were 1% high and 2% for 50 bond lengths, and 1% high and 13% for 53 coordination numbers. Between like materials the Tauc gap did no better than predicting no change. There were too few cases to judge dielectric constant κ. No formation energy or thermal conductivity was compared.", "properties": {"density": {"bar": "met", "least_change_taken_as_resolved": "10%"}, "Young's modulus": {"bar": "missed, with an error in a change of 20%, against a bar of 13% and 44% for predicting no change", "least_change_taken_as_resolved": "22%"}, "refractive index": {"bar": "missed, with an error in a change of 11%, against a bar of 3.5% and 22% for predicting no change", "least_change_taken_as_resolved": "13%"}, "mean bond length": {"bar": "missed, with an error in a change of 2.7% among films, against a bar of 2% and 22% for predicting no change", "least_change_taken_as_resolved": "4%"}, "mean coordination number": {"bar": "missed, with an error in a change of 13% (15% among films), against a bar of 10% and 69% for predicting no change", "least_change_taken_as_resolved": "17%"}}, "failed": {"Tauc gap, between like materials": "an error in a change of 29%, against a bar of 9% and 24% for predicting no change"}}, "atoms_in_the_cell": {"Ge": 30, "Se": 27, "Te": 43}, "density_g_per_cm3": 4.9, "youngs_modulus_gpa": 20.252, "mean_coordination": 2.64, "mean_bond_length_angstrom": 2.554, "formation_energy_ev_per_atom": -0.052, "bulk_modulus_gpa": 14.432, "shear_modulus_gpa": 7.998, "failures": [], "structure_from_the_learned_potential": {"cubic_cell_side_angstrom": 14.899, "positions_angstrom": {"Ge": [[7.211, 9.109, 0.047], [10.899, 4.72, 8.737], [14.03, 3.859, 10.796], [12.899, 0.613, 2.433], [13.685, 11.229, 5.931], [8.533, 3.471, 6.196], [2.009, 4.435, 0.871], [11.624, 8.211, 6.201], [7.12, 0.87, 12.453], [8.007, 3.434, 10.281], [14.616, 13.939, 14.333], [3.879, 6.84, 6.99], [4.252, 8.906, 4.509], [2.405, 14.12, 13.062], [1.231, 10.826, 12.823], [0.863, 1.274, 8.607], [9.777, 3.239, 2.528], [6.503, 8.336, 11.207], [2.359, 5.351, 4.377], [4.129, 12.529, 3.355], [9.498, 10.302, 10.759], [1.219, 13.042, 4.038], [4.944, 6.612, 1.563], [0.228, 8.431, 10.947], [9.24, 12.256, 0.355], [11.22, 10.169, 2.877], [6.767, 0.111, 8.697], [3.439, 7.609, 9.336], [13.596, 4.102, 2.515], [4.002, 0.024, 9.968]], "Se": [[7.198, 6.866, 0.847], [0.281, 14.208, 12.028], [4.998, 1.722, 8.656], [6.64, 3.354, 12.17], [3.323, 11.948, 13.085], [1.777, 14.798, 0.355], [14.77, 2.051, 2.715], [3.632, 5.782, 14.659], [3.829, 0.87, 12.195], [1.181, 6.836, 9.472], [0.996, 12.06, 6.196], [8.847, 8.002, 11.158], [2.168, 11.456, 2.517], [3.716, 8.554, 2.191], [5.675, 9.513, 13.169], [11.001, 12.35, 2.072], [1.447, 8.459, 13.01], [2.299, 8.094, 5.664], [3.287, 4.572, 6.667], [0.268, 5.813, 1.912], [12.745, 4.363, 4.773], [9.951, 4.644, 10.916], [13.201, 5.223, 9.001], [5.621, 13.21, 9.757], [13.908, 13.399, 3.098], [3.08, 14.528, 4.172], [2.013, 14.111, 9.003]], "Te": [[7.189, 1.6, 4.911], [13.211, 7.236, 4.318], [13.261, 9.479, 7.776], [0.485, 10.948, 10.276], [0.826, 3.011, 13.982], [4.963, 6.24, 10.976], [11.596, 4.176, 0.882], [3.545, 10.202, 9.468], [5.156, 4.999, 3.623], [11.062, 8.179, 1.202], [9.696, 9.688, 14.232], [14.34, 11.378, 14.619], [9.218, 11.091, 8.29], [8.979, 0.972, 14.478], [12.565, 7.864, 11.053], [6.254, 9.574, 8.958], [7.069, 10.519, 2.274], [9.27, 5.122, 4.292], [0.201, 4.262, 6.006], [9.839, 9.743, 5.031], [6.056, 12.982, 1.65], [6.125, 7.365, 5.551], [14.255, 5.214, 12.995], [11.927, 10.555, 11.713], [3.224, 3.008, 2.689], [12.006, 13.275, 6.017], [11.365, 12.877, 8.638], [10.582, 0.981, 3.639], [10.715, 2.565, 7.275], [13.229, 0.732, 8.806], [5.015, 11.21, 5.415], [7.675, 2.953, 1.066], [7.748, 14.265, 6.406], [1.565, 3.232, 10.102], [9.859, 6.802, 7.492], [12.523, 0.49, 14.738], [8.147, 12.04, 12.172], [8.816, 0.899, 10.188], [7.041, 4.586, 8.077], [12.572, 1.768, 11.247], [10.531, 13.317, 12.994], [0.965, 1.623, 6.012], [13.783, 9.967, 3.567]]}}, "structure_relaxed_by_dft": {"cubic_cell_side_angstrom": 14.919, "positions_angstrom": {"Ge": [[7.153, 9.053, 0.013], [10.788, 4.831, 8.985], [14.041, 3.948, 10.732], [12.897, 0.609, 2.458], [13.728, 11.313, 5.956], [8.456, 3.648, 6.248], [1.921, 4.322, 0.752], [11.666, 8.209, 6.392], [7.064, 0.851, 12.69], [7.954, 3.338, 10.355], [14.579, 14.045, 14.314], [3.991, 6.775, 6.923], [4.547, 8.625, 4.134], [2.367, 14.267, 12.992], [1.232, 10.943, 12.701], [1.01, 1.309, 8.688], [9.82, 3.255, 2.635], [6.499, 8.44, 11.203], [2.447, 5.251, 4.467], [4.083, 12.423, 3.254], [9.536, 10.372, 10.789], [1.174, 13.096, 3.911], [4.724, 6.597, 1.228], [0.242, 8.514, 10.817], [9.223, 12.189, 0.474], [11.211, 10.12, 3.044], [7.026, 0.032, 8.859], [3.465, 7.661, 9.212], [13.686, 4.059, 2.701], [4.192, 0.099, 10.021]], "Se": [[7.015, 6.741, 0.522], [0.222, 14.352, 11.99], [5.316, 1.729, 8.713], [6.67, 3.281, 12.413], [3.31, 12.082, 12.99], [1.763, 14.881, 0.3], [14.816, 1.956, 2.815], [3.396, 5.678, 14.398], [3.854, 0.997, 12.209], [1.174, 6.942, 9.305], [1.001, 12.213, 6.128], [8.85, 8.063, 11.125], [2.06, 11.485, 2.387], [3.5, 8.517, 1.867], [5.66, 9.655, 13.153], [10.87, 12.319, 2.307], [1.438, 8.572, 12.897], [2.452, 7.783, 5.362], [3.374, 4.496, 6.775], [0.359, 5.733, 1.997], [12.864, 4.279, 4.982], [9.907, 4.679, 11.156], [13.131, 5.35, 9.0], [5.709, 13.214, 9.874], [13.874, 13.351, 2.923], [3.096, 14.502, 4.012], [2.219, 14.187, 9.039]], "Te": [[7.069, 1.709, 5.129], [13.296, 7.221, 4.536], [13.204, 9.694, 7.899], [0.505, 11.039, 10.161], [0.53, 2.935, 14.005], [4.951, 6.351, 10.985], [11.692, 4.182, 1.058], [3.591, 10.259, 9.303], [5.089, 4.857, 3.234], [10.95, 8.137, 1.394], [9.683, 9.621, 14.313], [14.326, 11.444, 14.487], [9.081, 11.438, 8.425], [9.035, 0.87, 14.667], [12.588, 7.917, 10.993], [6.291, 9.562, 8.885], [6.976, 10.256, 2.367], [9.446, 5.183, 4.361], [0.298, 4.262, 6.24], [9.887, 9.755, 5.233], [6.12, 12.737, 1.601], [6.346, 6.944, 5.715], [14.179, 5.24, 12.98], [11.967, 10.571, 11.784], [3.41, 2.796, 2.248], [11.991, 13.277, 5.908], [11.327, 13.133, 8.55], [10.659, 1.01, 3.767], [10.422, 2.63, 7.6], [13.38, 0.883, 8.611], [4.769, 11.033, 5.307], [7.783, 3.003, 1.089], [7.994, 14.435, 6.481], [1.597, 3.321, 10.154], [9.774, 6.847, 7.596], [12.415, 0.516, 14.78], [8.179, 11.969, 12.371], [8.907, 0.683, 10.565], [7.003, 5.047, 7.938], [12.525, 1.865, 11.035], [10.531, 13.279, 13.213], [1.23, 1.672, 6.099], [13.812, 9.891, 3.668]]}}, "run_times": ["melt and quench on a learned NEP in LAMMPS, and an anneal on PET-MAD-S 1.6, 6 runs (100 atoms): 646 to 679 s each on 4 vCPUs (Intel Xeon).", "r²SCAN+rVV10 relaxation in VASP, 6 runs (100 atoms): 598 to 6,154 s each on 16 vCPUs (AMD EPYC, Intel Xeon).", "r²SCAN response to a field in VASP, with no result, 2 runs: 130 to 9,387 s each on 16 vCPUs (AMD EPYC).", "r²SCAN+rVV10 elastic constants in VASP, 6 runs (100 atoms): 921 to 2,327 s each on 16 vCPUs (AMD EPYC, Intel Xeon).", "HSE06 levels in VASP, 4 runs (100 atoms): 189 to 289 s each on 16 vCPUs (AMD EPYC, Intel Xeon).", "r²SCAN optical spectrum in VASP, 4 runs (100 atoms): 493 to 733 s each on 16 vCPUs (AMD EPYC, Intel Xeon).", "r²SCAN response to a field in VASP, 2 runs (100 atoms): 1,831 to 3,934 s each on 16 vCPUs (AMD EPYC, Intel Xeon).", "r²SCAN+rVV10 force constants in VASP, 2 runs (100 atoms): 749 to 784 s each on 16 vCPUs (AMD EPYC, Intel Xeon)."]}